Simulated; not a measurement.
{"formula": "Nb4Ru5Ir4", "space_group": "I4/m", "property": "orbital make-up of the electronic states", "method": {"name": "r²SCAN, with Löwdin's projections of the states", "program": "our DFT code", "known_error": "In our tests on 61 crystals, our DFT code and VASP agreed within 0.05 eV on a centre and 1 point on a share nine times in ten, but another choice of orbitals often changes a share by 10 to 60% of itself, and typically moves a centre by 0.1 eV, or by 0.3 for an early metal's d and 0.7 for a metal's p."}, "notes": ["Our DFT code projects the states on free atoms' orbitals, made orthogonal by Löwdin's method, and our own script averages over energy, so counts and shares are approximate.", "A shell's centre is the mean energy of the middle 80% of its filled states, over all its element's atoms, and its marks are the means around their 10% and 90% points. Its count includes its share of the bonds, so a formally empty shell has one too.", "Energies are from the Fermi level, and states are counted down to −12 eV, or −17 for Nb 4d. A shell may have gaps between its marks, so its centre is a mean and needn't be a level. Weight in a distant band can pull a mark far out, and the centre too.", "Densities of states are of both spins, and are converged to about 5%, except beside narrow peaks and in dips. Those at the Fermi level are averaged over about 0.1 eV, so beside a steep edge they take in its tail.", "The rest of the states lies in shells that aren't named, such as most elements' outer s, or in no orbital, as between the atoms. Most metals' empty p shells aren't projected on, so their neighbours' counts and shares take in part of that weight.", "These states are calculated without spin–orbit coupling, which would split Ir 5d."], "structure": {"cell": {"a": 10.012, "c": 3.892}, "sites": [["Nb", "8h", 0.1385, 0.2218, 0], ["Ru", "2a", 0, 0, 0], ["Ru", "8h", 0.3082, 0.4646, 0], ["Ir", "8h", 0.0804, 0.6113, 0]], "relaxed_in": "r²SCAN", "starting_structure": "a calculated one from the Alexandria database"}, "values": {"filled_shells": {"Nb 4d": {"electrons_per_atom": 4.1, "centre_eV": -3.01, "lower_mark_eV": -5.4, "upper_mark_eV": -0.8}, "Ru 4d": {"electrons_per_atom": 7.2, "centre_eV": -2.81, "lower_mark_eV": -5.0, "upper_mark_eV": -0.8}, "Ir 5d": {"electrons_per_atom": 7.9, "centre_eV": -3.39, "lower_mark_eV": -5.8, "upper_mark_eV": -1.0}}, "states_at_the_fermi_level_per_eV_per_atom": 0.61, "mean_states_per_eV_per_atom_in_ranges_from_the_fermi_level": {"−1.5 to 0 eV": 0.96, "−0.3 to 0 eV": 0.8, "0 to 0.3 eV": 0.54, "0 to 1.5 eV": 0.76}, "shares_at_the_fermi_level_percent": {"Ru 4d": 39, "Ir 5d": 29, "Nb 4d": 21, "the rest": 11}, "states_at_the_fermi_level_per_eV_per_atom_of_its_element": {"Nb 4d": 0.42, "Ru 4d": 0.62, "Ir 5d": 0.58}}, "ground_state": {"method": "r²SCAN", "program": "our DFT code", "energy_above_hull_meV_per_atom": 89, "magnetic_order": "none"}, "notes_on_the_results": {"notes": ["Within 1.5 eV of the Fermi level the density of states, per eV and atom and averaged over about 0.1 eV, is highest (1.30) at the lower end of that range. Within 1.5 eV of the Fermi level it is lowest (0.50) at +0.30 eV."]}, "run_times": {"this_property": ["Our DFT code, r²SCAN single point with density of states (13 atoms, 10×10×10 k-mesh, 18×18×18 k-mesh for the density of states): 84 s on 16 vCPUs (AMD EPYC)."]}}